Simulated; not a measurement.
{"formula": "Ba4In2O7", "space_group": "Cmcm", "property": "surface energy and band edges", "of": {"face": "(0 2 1)", "termination": "half a plane of In, with Ba at 0.66 Å beneath it as cut"}, "method": {"name": "r²SCAN+rVV10 on a slab, with HSE06 for the band edges that are marked so", "program": "dft", "known_error": "In our tests on ten faces, ionisation energies were on average 0.4 eV off in HSE06 and 0.8 in r²SCAN, and up to 1.1 and 1.7 too low (MgO), and seven faces' affinities 0.3 and 0.4 eV off on average, and up to 0.9 and 1.2; the surface energy is untested."}, "notes": ["The band edges are the crystal's own, and leave out the face's states in the gap.", "Layers, chains or molecules can stay where the learned potential left them, with forces under the limit, so the outer atoms' moves are unsure.", "The cut leaves half of one plane on each side, and a face that ends in a whole plane can have very different values.", "The cut breaks 15.7 Ba–O (2.64 to 3.01 Å) and 6.7 In–O (2.15 to 2.26 Å) bonds per nm², for the two new faces together.", "The slab is bare and stoichiometric. A learned potential (PET-OMat) chose its cut and starting positions, from which r²SCAN+rVV10 relaxed it, with its middle held. A reconstruction may have been missed.", "The remaining notes are on the crystal's structure and ground state.", "The gap of an oxide of Zn, Cd, In or tetravalent Sn in r²SCAN+rVV10 is often half the real one."], "caution": "Some of these results are doubtful; see the notes after them.", "values": {"surface_energy_J_per_m2": 0.9, "ionisation_energy_eV": 3.35, "electron_affinity_eV": 1.34, "ionisation_energy_hse06_eV": 3.66, "electron_affinity_hse06_eV": 0.77, "gap_at_face_eV": 1.27, "filled_surface_states_above_valence_top_eV": 0.19, "empty_surface_states_below_conduction_bottom_eV": 0.55, "tensile_surface_stress_averaged_over_directions_N_per_m": 0.8, "outer_atoms_move_out_from_slab_middle_A": {"In": -0.65}}, "structure": {"cell": {"a": 5.9, "b": 27.827, "c": 5.913}, "sites": [["Ba", "4c", 0, 0.0483, 0.25], ["Ba", "4c", 0, 0.1857, 0.25], ["Ba", "4c", 0, 0.3135, 0.25], ["Ba", "4c", 0, 0.4473, 0.25], ["In", "4c", 0, 0.611, 0.25], ["In", "4c", 0, 0.8754, 0.25], ["O", "4c", 0, 0.5369, 0.25], ["O", "4c", 0, 0.7941, 0.25], ["O", "4c", 0, 0.9545, 0.25], ["O", "16h", 0.2429, 0.3714, 0.5068]], "relaxed_in": "r²SCAN+rVV10", "starting_structure": "a calculated one from the Alexandria database", "slab": {"atoms": 156, "thickness_A": 16.3, "surface_cell": {"a": 11.8, "b": 15.4, "gamma": 101.0}}}, "ground_state": {"method": "r²SCAN+rVV10", "program": "dft", "energy_above_hull_meV_per_atom": 89, "magnetic_order": "none"}, "notes_on_the_results": {"notes": ["Relaxing moves O atoms by up to 1.6 Å, so the values are of a face that has rearranged, and may no longer end as it was cut.", "The surface energy isn't converged with thickness: a thinner slab gives 1.01 J/m².", "The gap at the face isn't converged with thickness: a thinner slab's is at most 0.29 eV.", "The surface stress isn't converged with thickness: a thinner slab gives 0.6 N/m.", "The remaining notes are on the crystal's structure and ground state.", "Learned potentials relaxed some other structures of this formula and put them higher, and DFT didn't calculate them, so one may still be lower."]}, "run_times": {"this_property": ["The learned potential PET-OMat, first guess at the structure, which DFT may not use (26 atoms): 9 s on 4 vCPUs (AMD EPYC).", "The learned potential PET-OMat, screening and relaxations of candidate slabs, 5 runs: from 3.1 min (at most 200 atoms, 1 face) to 13 min (at most 128 atoms, 14 faces) on 16 vCPUs (AMD EPYC), summing to 37 min.", "r²SCAN+rVV10 relaxation in a fixed cell, 8 runs (cell with vacuum): from 64 s (104 atoms, 2 k-points, 7 steps) to 10 min (104 atoms, 4 k-points, 28 steps) on 16 vCPUs (AMD EPYC), summing to 35 min.", "r²SCAN+rVV10 single point, 19 runs: from 19 s (52 atoms, 20 k-points) to 15 min (156 atoms, 20 k-points, cell with vacuum) on 16 vCPUs (AMD EPYC), summing to 45 min.", "r²SCAN+rVV10 single point (26 atoms, 40 k-points): 32 s on 4 vCPUs (AMD EPYC).", "r²SCAN+rVV10 single point with band energies, 4 runs (156 atoms, cell with vacuum): from 4.7 min (6 k-points, bands at 14 k-points) to 10 min (4 k-points, bands at 14 k-points) on 16 vCPUs (AMD EPYC), summing to 28 min.", "r²SCAN+rVV10 single point with band energies, 2 runs (26 atoms, bands at 1 k-point): 22 s (20 k-points) and 23 s (36 k-points) on 4 vCPUs (AMD EPYC).", "HSE06 single point with band energies (26 atoms, 36 k-points, bands at 2 k-points): 36 s on 32 vCPUs (AMD EPYC).", "HSE06 single point, 2 runs (104 atoms, cell with vacuum): 3.4 min (2 k-points) and 6.7 min (4 k-points) on 16 vCPUs (AMD EPYC).", "Together these used 42 vCPU-hours.", "These runs were for 6 cuts of its faces together."]}}